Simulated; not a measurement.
{"series": "Capture at the levels of C_O–H_i in bixbyite In₂O₃", "what_changes": "the charge", "about": "These values are gathered from the members' own records, and the series may have further members that aren't given here. A pair of members is compared in the methods that have both. The methods disagree on it if two put it in opposite orders, each by more than any stated margin, and it's otherwise too close to tell if one is within that margin. Signs are counted likewise. A percentage is null where the mean size is within the margin. Agreement between methods doesn't show that they're right.", "quantities": [{"quantity": "the level above the valence band, in eV", "methods_and_checks": ["DFT, in supercells of 120 to 224 sites, with the screened hybrid HSE06, r²SCAN with 1/ε∞ of exact exchange (DD-r²SCAN), the middle-range hybrid HISS and plain r²SCAN. Each has its own band edges and its own curves, along the line between the two charges' minima. A small v is a vacancy. HSE06's levels passed their lab check, missing 55 measured ones, mostly in Si, Ge and GaN, by 0.13 eV on average (10% of the gap), while HISS's and r²SCAN's failed it. HSE06's differences within a host missed by 0.14 eV, nearly their own mean size, its only three in oxides were about 0.4 eV too shallow, and no gate oxide or silicon nitride was checked."], "members": [{"member": "(+2/+1)", "note": "+2 is never the stable charge. Its own record has further notes. In C_O–H_i(+2), C has left its site. In C_O–H_i(+1), C has left its site.", "HSE06": 2.12, "DD-r²SCAN": 2.68, "HISS": 2.65, "r²SCAN": 1.45}, {"member": "(0/-1)", "note": "0 is never the stable charge. Its own record has further notes.", "HSE06": 2.22, "DD-r²SCAN": 2.83, "HISS": 2.82, "r²SCAN": 1.62}], "agreement": {"margin": 0.03, "all methods": {"on_each_member's_sign": {"disagree": 0}, "on_each_pair's_order": {"disagree": 0}}, "DD-r²SCAN against HSE06": {"on_each_member's_sign": {"disagree": 0}, "on_each_pair's_order": {"disagree": 0}, "mean_difference": 0.585, "mean_absolute_difference_as_percent_of_the_mean_size": 27.0, "mean_absolute_difference_in_changes_between_members_as_percent_of_their_mean_size": 50.0}, "HISS against HSE06": {"on_each_member's_sign": {"disagree": 0}, "on_each_pair's_order": {"disagree": 0}, "mean_difference": 0.565, "mean_absolute_difference_as_percent_of_the_mean_size": 26.0, "mean_absolute_difference_in_changes_between_members_as_percent_of_their_mean_size": 70.0}, "r²SCAN against HSE06": {"on_each_member's_sign": {"disagree": 0}, "on_each_pair's_order": {"disagree": 0}, "mean_difference": -0.635, "mean_absolute_difference_as_percent_of_the_mean_size": 29.3, "mean_absolute_difference_in_changes_between_members_as_percent_of_their_mean_size": 70.0}}}, {"quantity": "the mean of the two charges' relaxation energies, in eV", "methods_and_checks": ["DFT, in supercells of 120 to 224 sites, with the screened hybrid HSE06, r²SCAN with 1/ε∞ of exact exchange (DD-r²SCAN), the middle-range hybrid HISS and plain r²SCAN. Each has its own band edges and its own curves, along the line between the two charges' minima. A small v is a vacancy. These missed their lab check: 20 in HSE06, mostly in GaN, were too large by 0.17 eV on average (53% of their mean), as an offset and not a factor, though changes within a host were good to 28%."], "members": [{"member": "(+2/+1)", "note": "+2 is never the stable charge. Its own record has further notes. In C_O–H_i(+2), C has left its site. In C_O–H_i(+1), C has left its site. r²SCAN's rests on an extended curve.", "HSE06": 0.98, "DD-r²SCAN": 1.08, "HISS": 1.15}, {"member": "(0/-1)", "note": "0 is never the stable charge. Its own record has further notes.", "HSE06": 0.92, "HISS": 1.09, "r²SCAN": 0.78}]}, {"quantity": "the classical barrier to capturing an electron, in eV, where the level is in the gap and the curves give one under 2.5", "methods_and_checks": ["DFT, in supercells of 120 to 224 sites, with the screened hybrid HSE06, r²SCAN with 1/ε∞ of exact exchange (DD-r²SCAN), the middle-range hybrid HISS and plain r²SCAN. Each has its own band edges and its own curves, along the line between the two charges' minima. A small v is a vacancy. These missed their lab check: half of 16 in HSE06 were 0.12 to 2.3 eV where the measured activation energy is under 0.09, so a high one doesn't show that the real capture is slow."], "members": [{"member": "(+2/+1)", "note": "+2 is never the stable charge. Its own record has further notes. In C_O–H_i(+2), C has left its site. In C_O–H_i(+1), C has left its site.", "HSE06": 0.07, "DD-r²SCAN": 0.02, "HISS": 0.02}, {"member": "(0/-1)", "note": "0 is never the stable charge. Its own record has further notes.", "DD-r²SCAN": 0.05, "HISS": 0.07}]}, {"quantity": "the classical barrier to capturing a hole, in eV, where the level is in the gap and the curves give one under 2.5", "methods_and_checks": ["DFT, in supercells of 120 to 224 sites, with the screened hybrid HSE06, r²SCAN with 1/ε∞ of exact exchange (DD-r²SCAN), the middle-range hybrid HISS and plain r²SCAN. Each has its own band edges and its own curves, along the line between the two charges' minima. A small v is a vacancy. These missed their lab check: half of 16 in HSE06 were 0.12 to 2.3 eV where the measured activation energy is under 0.09, so a high one doesn't show that the real capture is slow."], "members": [{"member": "(+2/+1)", "note": "+2 is never the stable charge. Its own record has further notes. In C_O–H_i(+2), C has left its site. In C_O–H_i(+1), C has left its site."}, {"member": "(0/-1)", "note": "0 is never the stable charge. Its own record has further notes. HSE06's, DD-r²SCAN's, HISS's and r²SCAN's rest on an extended curve."}]}]}